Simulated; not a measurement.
{"material": "amorphous SiO₂/largely crystalline HfO₂ with an oxide layer of 50% B and 50% Ca", "family": "dipole layers between amorphous silica and largely crystalline hafnia", "design": {"dopant": "Ca", "codopant": "B", "share": 50}, "added_cations_1e14_per_cm2": {"B": 3.63, "Ca": 3.63}, "method": "Learned potentials made this structure. NEP89 quenched the two films, and PET-MAD relaxed them, and then, with every mass set to 25 u, melted the middle of the stack at 5000 K, held it at 3200 K for 4.5 ps, cooled it to 1400 K in 9 ps and then to 100 K, and relaxed it. r²SCAN at 500 eV (PAW, Γ point, dipole correction) then relaxed it for up to 12 steps, towards 0.12 eV/Å. Atoms tagged 0 stayed where the potentials put them, and those tagged 2 moved as one body. The undoped stacks' and crystalline oxides' values were calculated beforehand in the DFT code, with the same PAW files. A threshold shift is the vacuum step of a blank, which is the same stack with a layer of HfO₂, less this stack's.", "check_against_measurements": "This method missed its check: for six elements, differences between mean shifts were 0.32 V off, where 0.25 was allowed and predicting no change gives 0.44. That supports a large change's direction, and not its size. The other quantities are unchecked. No measured shift was compared for B. No measured shift was compared for Ca.", "limits": "There is no silicon channel, gate metal or fixed charge, and the layer was put at the interface by hand. The potentials have no explicit long-range electrostatics. PET-MAD's energies favour large dipoles more than r²SCAN's do, so it probably exaggerates differences between layers. The slab's free faces can set its gap. The melt's height is fixed by an assumed volume for each oxide, which the added thickness mostly repeats.", "note": "This is one small glass. Its step scatters from glass to glass by 0.6 to 1.2 V, depending on the layer, so only the mean of many is a prediction. A state's shares are as the DFT code divides it among the atoms, and another division would give other shares.", "zero_of_the_shifts": "The blank only adds HfO₂ to HfO₂, which should shift nothing, yet its vacuum step lies 0.26 ± 0.05 V from that of the stack with no layer, for an unknown cause. So the zero of these shifts is unsure by about that much, and those from the blank were mostly more negative than the measured ones.", "threshold_shift_of_all_cells_V": {"mean": -0.657, "standard_error": 0.076, "cells": 128, "mean_from_the_stack_with_no_layer": -0.392}, "r2SCAN": {"vacuum_step_hafnia_less_silica_eV": -1.192, "slab_gap_eV": 3.877, "highest_filled_state_shares": {"O": 0.93, "Si": 0.01, "Hf": 0.01, "Ca": 0.04, "B": 0.01}, "lowest_empty_state_shares": {"O": 0.41, "Si": 0.0, "Hf": 0.59, "Ca": 0.0, "B": 0.0}, "threshold_shift_V": 0.418, "largest_force_left_eV_per_angstrom": 0.085, "dopants": {"B": {"effective_coordination_number": 2.47, "oxygen_bond_angstrom": 1.316, "share_of_its_oxygens_on_Si": 0.3, "share_of_its_oxygens_on_Hf": 0.3}, "Ca": {"effective_coordination_number": 4.59, "oxygen_bond_angstrom": 2.312, "share_of_its_oxygens_on_Si": 0.5, "share_of_its_oxygens_on_Hf": 0.31}}, "Si_O_Si_bridges": 44, "oxygens_on_one_Si": 8, "O_O_bonds": 0}, "structure_from_the_learned_potentials": {"cell_angstrom": [10.5, 10.5, 29.0], "elements": "O O O O O O Si O O O O Si O Si O O O O O O Si Si O O O Si O O Si Si O O Si O O O Si Si O O O Si O Si O Si O O O O O Si Si Si O O Si Si O Si O Si O Si O O O Si O O O Si O O O Hf O O O Hf Hf Hf O O O Hf Hf O O O O O O O O O O O Hf O O Hf O Hf O Hf O O Hf Hf O O Hf O O Hf Hf Hf O O O O O Hf Hf Hf O O O O O O Hf O O O Hf Hf O O Hf Hf O O Ca Ca O O B O B O O O Ca B O O Ca O O B", "tags": "100011010110110101000100011010111101001101001011100110001101101100100010121122221211212212122221111112212112212121122112222121111212211211122212111111111111111111", "positions_angstrom": [[8.338, 7.458, 12.266], [0.661, 9.747, 8.337], [6.392, 0.08, 6.072], [7.056, 6.276, 7.962], [0.782, 0.193, 10.789], [6.579, 4.328, 9.759], [3.548, 4.322, 8.584], [1.95, 6.323, 10.306], [1.014, 5.761, 5.714], [2.412, 8.73, 10.327], [3.719, 9.294, 14.876], [2.032, 4.522, 6.013], [6.188, 8.245, 11.057], [6.923, 9.346, 10.084], [0.21, 8.219, 6.219], [8.566, 2.1, 9.623], [8.786, 9.761, 7.062], [3.964, 5.301, 9.737], [6.623, 9.384, 8.486], [3.448, 2.837, 9.231], [7.683, 5.137, 8.893], [3.846, 0.393, 14.842], [4.848, 4.446, 7.614], [6.923, 8.059, 6.136], [3.56, 4.6, 5.361], [0.469, 6.134, 9.677], [6.602, 5.664, 12.034], [0.083, 6.417, 8.125], [1.674, 9.964, 9.632], [8.781, 2.547, 8.086], [8.477, 8.872, 10.063], [2.22, 4.406, 11.894], [2.301, 7.568, 11.437], [4.816, 1.337, 13.957], [0.452, 0.403, 5.958], [0.689, 2.457, 11.923], [10.4, 6.648, 6.515], [6.131, 1.59, 6.639], [0.166, 4.589, 10.217], [2.351, 1.098, 14.457], [1.228, 3.154, 5.564], [0.66, 4.03, 11.656], [7.602, 1.926, 7.198], [0.953, 1.858, 6.525], [10.426, 7.383, 10.555], [5.069, 4.354, 6.008], [8.472, 6.064, 9.977], [4.659, 4.123, 11.809], [7.032, 2.858, 11.735], [2.431, 1.623, 7.134], [10.278, 2.245, 7.579], [0.077, 0.944, 12.037], [7.788, 1.611, 10.971], [3.51, 1.493, 8.327], [5.62, 2.829, 5.687], [5.017, 1.381, 7.793], [6.694, 7.288, 12.381], [6.246, 4.256, 11.355], [8.871, 6.285, 6.029], [3.519, 5.256, 11.287], [8.97, 1.054, 11.922], [7.275, 6.494, 6.37], [6.159, 7.653, 13.796], [8.856, 7.468, 10.755], [2.263, 4.556, 7.625], [8.531, 4.134, 7.954], [6.785, 0.377, 10.645], [10.399, 9.663, 6.891], [6.222, 5.468, 5.615], [3.064, 0.186, 9.136], [3.696, 6.741, 11.894], [7.186, 9.444, 6.951], [5.81, 9.582, 17.881], [4.077, 10.26, 23.627], [4.094, 6.738, 19.838], [9.308, 8.022, 19.565], [9.313, 2.614, 21.625], [7.573, 7.82, 23.581], [7.579, 10.263, 23.629], [5.824, 3.862, 23.209], [5.851, 2.927, 19.492], [7.576, 1.203, 22.104], [10.113, 4.621, 12.812], [7.604, 1.438, 19.98], [4.075, 2.568, 23.576], [0.775, 0.43, 17.955], [4.079, 6.448, 22.103], [9.326, 0.084, 21.815], [4.08, 9.239, 19.715], [4.074, 5.011, 23.635], [0.54, 6.764, 20.008], [2.319, 2.608, 21.624], [0.58, 5.007, 23.639], [9.321, 7.862, 21.624], [5.828, 0.085, 21.812], [7.603, 3.984, 19.805], [9.293, 6.737, 18.042], [7.553, 6.687, 20.002], [2.347, 2.972, 19.516], [10.412, 8.068, 15.728], [2.35, 1.66, 18.022], [5.829, 9.113, 23.201], [5.822, 2.611, 21.621], [4.064, 5.543, 18.152], [7.574, 5.012, 23.639], [9.362, 2.791, 19.488], [4.454, 4.048, 15.226], [0.57, 2.565, 23.58], [9.323, 3.862, 23.214], [5.804, 8.153, 19.465], [5.828, 5.332, 21.819], [4.167, 1.504, 19.901], [7.576, 6.451, 22.109], [0.564, 4.041, 19.82], [4.117, 4.026, 19.654], [2.33, 9.11, 23.202], [0.58, 6.445, 22.107], [7.556, 0.246, 18.286], [4.038, 6.199, 16.176], [2.335, 7.857, 21.617], [7.569, 2.569, 23.582], [4.083, 7.818, 23.575], [9.328, 5.335, 21.827], [2.286, 8.218, 19.421], [4.076, 1.199, 22.102], [0.556, 5.47, 18.396], [0.584, 1.498, 19.901], [7.667, 9.23, 19.619], [9.311, 1.306, 18.01], [0.585, 7.816, 23.574], [0.609, 0.409, 15.937], [2.328, 5.33, 21.817], [9.327, 9.114, 23.207], [2.277, 4.399, 17.967], [9.337, 4.25, 17.965], [0.578, 10.257, 23.632], [7.606, 5.431, 18.395], [4.086, 0.287, 18.23], [5.904, 4.344, 17.887], [2.324, 0.082, 21.813], [0.575, 1.197, 22.106], [2.326, 3.861, 23.209], [0.302, 0.407, 13.548], [5.829, 7.86, 21.617], [5.415, 8.037, 15.749], [3.323, 3.088, 13.56], [1.513, 7.9, 12.735], [2.16, 6.857, 18.015], [9.506, 8.721, 16.271], [2.54, 5.277, 14.559], [1.063, 0.622, 14.684], [6.138, 1.662, 17.914], [4.287, 0.88, 16.338], [8.597, 9.364, 16.92], [5.877, 2.555, 15.675], [9.168, 4.25, 13.638], [2.423, 9.636, 17.906], [0.33, 9.265, 19.178], [2.036, 7.557, 14.799], [8.301, 3.897, 14.436], [5.993, 6.865, 17.932], [3.657, 5.161, 15.288]]}, "structure_after_r2SCAN": {"cell_angstrom": [10.5, 10.5, 29.0], "elements": "O O O O O O Si O O O O Si O Si O O O O O O Si Si O O O Si O O Si Si O O Si O O O Si Si O O O Si O Si O Si O O O O O Si Si Si O O Si Si O Si O Si O Si O O O Si O O O Si O O O Hf O O O Hf Hf Hf O O O Hf Hf O O O O O O O O O O O Hf O O Hf O Hf O Hf O O Hf Hf O O Hf O O Hf Hf Hf O O O O O Hf Hf Hf O O O O O O Hf O O O Hf Hf O O Hf Hf O O Ca Ca O O B O B O O O Ca B O O Ca O O B", "tags": "100011010110110101000100011010111101001101001011100110001101101100100010121122221211212212122221111112212112212121122112222121111212211211122212111111111111111111", "positions_angstrom": [[8.449, 7.448, 12.218], [0.661, 9.747, 8.337], [6.392, 0.08, 6.072], [7.056, 6.276, 7.962], [0.809, 0.078, 10.786], [6.602, 4.308, 9.755], [3.548, 4.322, 8.584], [1.972, 6.265, 10.288], [1.014, 5.761, 5.714], [2.476, 8.659, 10.221], [4.016, 9.215, 14.571], [2.032, 4.522, 6.013], [6.273, 8.178, 11.016], [6.966, 9.328, 10.068], [0.21, 8.219, 6.219], [8.595, 2.072, 9.622], [8.786, 9.761, 7.062], [4.002, 5.288, 9.735], [6.623, 9.384, 8.486], [3.448, 2.837, 9.231], [7.683, 5.137, 8.893], [4.19, 0.303, 14.55], [4.848, 4.446, 7.614], [6.923, 8.059, 6.136], [3.56, 4.6, 5.361], [0.49, 6.111, 9.658], [6.731, 5.61, 12.045], [0.083, 6.417, 8.125], [1.701, 9.914, 9.602], [8.781, 2.547, 8.086], [8.528, 8.884, 10.018], [2.282, 4.339, 11.862], [2.336, 7.536, 11.364], [5.088, 1.277, 13.629], [0.452, 0.403, 5.958], [0.71, 2.402, 11.76], [10.4, 6.648, 6.515], [6.131, 1.59, 6.639], [0.175, 4.575, 10.203], [2.662, 1.001, 14.244], [1.228, 3.154, 5.564], [0.726, 3.976, 11.601], [7.602, 1.926, 7.198], [0.953, 1.858, 6.525], [10.485, 7.396, 10.501], [5.069, 4.354, 6.008], [8.509, 6.067, 9.946], [4.738, 4.121, 11.794], [7.112, 2.835, 11.739], [2.431, 1.623, 7.134], [10.278, 2.245, 7.579], [0.136, 0.895, 11.993], [7.842, 1.565, 10.977], [3.51, 1.493, 8.327], [5.62, 2.829, 5.687], [5.017, 1.381, 7.793], [6.817, 7.243, 12.332], [6.322, 4.226, 11.354], [8.871, 6.285, 6.029], [3.571, 5.223, 11.287], [9.019, 0.995, 11.937], [7.275, 6.494, 6.37], [6.322, 7.626, 13.746], [8.92, 7.479, 10.695], [2.263, 4.556, 7.625], [8.531, 4.134, 7.954], [6.824, 0.346, 10.657], [10.399, 9.663, 6.891], [6.222, 5.468, 5.615], [3.064, 0.186, 9.136], [3.721, 6.718, 11.877], [7.186, 9.444, 6.951], [6.399, 9.619, 17.65], [4.683, 10.351, 23.382], [4.682, 6.813, 19.608], [9.896, 8.087, 19.322], [9.92, 2.704, 21.38], [8.18, 7.911, 23.336], [8.185, 10.354, 23.384], [6.431, 3.952, 22.964], [6.447, 2.978, 19.234], [8.182, 1.293, 21.859], [10.219, 4.525, 12.827], [8.161, 1.524, 19.723], [4.681, 2.658, 23.331], [1.362, 0.469, 17.798], [4.686, 6.538, 21.858], [9.932, 0.174, 21.57], [4.685, 9.316, 19.476], [4.68, 5.101, 23.39], [1.143, 6.829, 19.762], [2.926, 2.698, 21.379], [1.186, 5.098, 23.394], [9.928, 7.952, 21.379], [6.434, 0.175, 21.567], [8.207, 4.059, 19.559], [9.888, 6.796, 17.806], [8.149, 6.764, 19.746], [2.947, 3.031, 19.267], [10.913, 8.063, 15.496], [2.95, 1.71, 17.769], [6.435, 9.203, 22.956], [6.428, 2.701, 21.376], [4.682, 5.572, 17.935], [8.181, 5.103, 23.394], [9.954, 2.873, 19.241], [4.86, 3.926, 15.102], [1.176, 2.656, 23.335], [9.93, 3.953, 22.969], [6.402, 8.22, 19.232], [6.434, 5.422, 21.574], [4.765, 1.579, 19.662], [8.182, 6.541, 21.864], [1.154, 4.106, 19.576], [4.715, 4.09, 19.429], [2.936, 9.2, 22.957], [1.186, 6.535, 21.862], [8.135, 0.317, 18.04], [4.562, 6.14, 15.95], [2.942, 7.947, 21.372], [8.175, 2.66, 23.337], [4.69, 7.909, 23.33], [9.934, 5.426, 21.582], [2.888, 8.261, 19.188], [4.682, 1.289, 21.857], [1.16, 5.531, 18.154], [1.198, 1.575, 19.671], [8.268, 9.314, 19.378], [9.899, 1.373, 17.813], [1.191, 7.906, 23.329], [1.032, 0.336, 15.82], [2.934, 5.42, 21.572], [9.933, 9.204, 22.962], [2.874, 4.448, 17.743], [9.935, 4.305, 17.712], [1.184, 10.347, 23.388], [8.2, 5.487, 18.142], [4.676, 0.339, 17.993], [6.498, 4.399, 17.675], [2.93, 0.172, 21.568], [1.181, 1.288, 21.861], [2.932, 3.952, 22.964], [0.48, 0.448, 13.504], [6.435, 7.95, 21.372], [5.741, 8.134, 15.683], [3.534, 3.039, 13.514], [1.553, 7.895, 12.657], [2.748, 6.924, 17.765], [10.065, 8.773, 16.059], [2.975, 5.185, 14.43], [1.382, 0.563, 14.544], [6.656, 1.688, 17.64], [4.807, 0.702, 16.02], [9.172, 9.423, 16.725], [6.34, 2.414, 15.28], [9.293, 4.085, 13.623], [3.01, 9.684, 17.697], [0.928, 9.326, 18.997], [2.491, 7.47, 14.568], [8.443, 3.656, 14.404], [6.537, 6.916, 17.702], [4.123, 5.079, 15.131]]}, "run_times": ["melt and quench of 2 cells with the learned potential PET-MAD, 64 runs (162 atoms): 2,116 to 6,489 s each on 4 vCPUs (AMD EPYC, Intel Xeon).", "r²SCAN relaxation, 128 runs (162 atoms): 113 to 1,052 s each on 16 vCPUs (AMD EPYC, Intel Xeon).", "HSE06 single point, 4 runs (162 atoms): 430 to 796 s each on 16 vCPUs (AMD EPYC, Intel Xeon)."]}